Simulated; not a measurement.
{"material": "Au(111) on N-ended Ta₂N(11−21) (ε-Fe₂N structure)", "family": "metal films on conducting carbides and nitrides", "design": {"metal": "Au(111)", "substrate": "Ta2N(11-21):N"}, "interface": "Au(111) on N-ended Ta₂N(11−21) (ε-Fe₂N structure)", "metal_structure": "fcc", "model": "A clean film on a clean face, at 0 K. It is strained to a common cell with at least six of its atoms to a layer, and never to a smaller one or a multiple of that, even where the two lattices match, so it usually meets the face at many different sites. The work of adhesion is the work to part them, or twice the metal's surface energy if that is less. The contact angle follows from it by the Young–Dupré equation.", "method": "r²SCAN+rVV10 with PAW at 450 eV, in the DFT code. The learned potential PET-MAD searched for the face's reconstruction and the film's placing, and DFT relaxed the lowest that it found, with the ceramic's lower half held and the film's outer layers rigid. There is no dipole correction. Each material's crystal and surface energy, and an insulator's band edges, were calculated once beforehand, and aren't among this design's timed runs.", "check_against_measurements": {"summary": "The work of adhesion was compared with published wetting, mostly read at second hand (Samsonov 1980, Xiao 1996, Nicholas 1998, Frage 2002, and others). Nearly all is of liquid drops, whose works were divided by 0.78, the median ratio of the liquids' measured tensions to the calculated surface energies. Only six pairs on these crystals were scored, too few for a verdict. Changes between Ag, Cu, Co and Ni on TiN were 0.89 J/m² off, against 1.68 for predicting none. The one change of substrate was 2.7 J/m² off, against a single doubtful angle for Co on ZrN, so the least change is supported only for a change of metal. On TiN and TiC, Ag, Cu, Co and Sn came out 0.5 to 1.2 J/m² too high. Pairs that reacted in the laboratory or were disputed were left out, though some are allowed here, such as Co on TiC. The angle was not scored, and the height is unchecked. Those six are all on the rock salt structure. Two that were found later, Cu on Mo₂C and Ag on Ti₂SnC, were missed by 0.1 and 0.2 J/m². The second was calculated to wet fully, so its value is just twice silver's surface energy. The other structures are unchecked, as are films of Sb, Bi and compounds.", "properties": {"work of adhesion": {"bar": "missed, with an error in a change of 1.30 J/m² where at most 0.45 was allowed, on 4 independent changes where 8 were needed", "least_change_taken_as_resolved": "1.5 J/m²"}}}, "known_limit": "The work to part is the strained film's, while the metal's surface energy is the unstrained one. The contact angle, the cap on the work of adhesion and any interface energy therefore mix the two, and may be biased where the strain changes the film's area by over 5%, as it does in this cell. The size of that bias wasn't calculated.", "warnings": ["This face's ending names its highest atoms, or an ionic crystal's highest cation, which needn't make up its whole outer plane."], "work_of_adhesion_J_per_m2": 1.58, "work_to_part_J_per_m2": 1.58, "work_to_part_before_sides_relax_J_per_m2": 2.02, "work_to_part_by_PET_MAD_J_per_m2": 0.95, "given_back_as_sides_relax_J_per_m2": {"film": 0.06, "ceramic": 0.38}, "contact_angle_degrees": 73, "metal_surface_energy_J_per_m2": 1.22, "ceramic_surface_energy_mean_of_both_faces_J_per_m2": 2.89, "first_layer_above_highest_ceramic_atom_angstrom": 1.91, "first_layer_to_nearest_ceramic_atom": {"Au–Ta": {"least_angstrom": 2.84, "mean_angstrom": 3.04, "film_atoms": 15, "film_atoms_near_the_least": 11, "near_means_within_angstrom": 0.35}, "Au–N": {"least_angstrom": 2.18, "mean_angstrom": 2.8, "film_atoms": 15, "film_atoms_near_the_least": 4, "near_means_within_angstrom": 0.35}}, "in_the_top_angstrom_of_a_cell_of_the_bare_face": "4 N and 3 Ta", "area_angstrom2": 102.1, "film_principal_strains": [-0.0043, -0.0608], "angle_as_laid_between_film_shortest_in_plane_bond_and_face_shortest_repeat_degrees": 0.0, "k_mesh": [4, 2, 1], "crystals": ["Ta₂N is indexed in P-31m, with a = 5.279 Å, c = 4.921 Å, as DFT relaxed it. It started from the Materials Project's entry mp-1079438, which PET-MAD relaxed first."], "structure_relaxed_by_PET_MAD": {"cell_angstrom": [[7.217, 0.0, 0.0], [2.849, 14.149, 0.0], [0.0, 0.0, 28.501]], "elements": ["Ta", "Ta", "Ta", "Ta", "Ta", "Ta", "N", "N", "Ta", "Ta", "Ta", "Ta", "Ta", "Ta", "N", "N", "N", "N", "Ta", "Ta", "Ta", "Ta", "Ta", "Ta", "N", "N", "Ta", "Ta", "Ta", "Ta", "Ta", "Ta", "N", "N", "N", "N", "Ta", "Ta", "Ta", "Ta", "Ta", "Ta", "N", "N", "Ta", "Ta", "Ta", "Ta", "Ta", "Ta", "N", "N", "N", "N", "Ta", "Ta", "Ta", "Ta", "Ta", "Ta", "N", "N", "Ta", "Ta", "Ta", "Ta", "Ta", "Ta", "N", "N", "N", "N", "Au", "Au", "Au", "Au", "Au", "Au", "Au", "Au", "Au", "Au", "Au", "Au", "Au", "Au", "Au", "Au", "Au", "Au", "Au", "Au", "Au", "Au", "Au", "Au", "Au", "Au", "Au", "Au", "Au", "Au", "Au", "Au", "Au", "Au", "Au", "Au", "Au", "Au", "Au", "Au", "Au", "Au", "Au", "Au", "Au", "Au", "Au", "Au", "Au", "Au", "Au", "Au", "Au", "Au", "Au", "Au", "Au", "Au", "Au", "Au"], "positions_angstrom": [[5.106, 4.09, 5.674], [6.53, 11.165, 5.674], [3.019, 6.564, 5.656], [4.444, 13.639, 5.656], [6.937, 1.785, 5.663], [8.361, 8.86, 5.663], [1.862, 1.575, 5.519], [3.287, 8.65, 5.519], [2.045, 3.654, 5.948], [3.469, 10.729, 5.948], [3.994, 1.327, 5.938], [5.418, 8.402, 5.938], [7.42, 6.055, 5.875], [8.844, 13.13, 5.875], [7.181, 3.943, 5.5], [8.605, 11.017, 5.5], [3.555, 4.91, 6.831], [4.979, 11.984, 6.831], [1.729, 1.43, 7.822], [3.154, 8.504, 7.822], [7.042, 3.779, 7.852], [8.466, 10.854, 7.852], [5.095, 6.152, 7.803], [6.52, 13.227, 7.803], [7.208, 5.921, 7.96], [8.632, 12.996, 7.96], [5.968, 0.986, 8.215], [7.393, 8.061, 8.215], [2.098, 5.686, 8.199], [3.522, 12.761, 8.199], [4.06, 3.332, 8.212], [5.484, 10.407, 8.212], [3.608, 6.893, 9.187], [5.033, 13.968, 9.187], [7.47, 2.177, 9.187], [8.894, 9.252, 9.187], [7.076, 5.782, 10.158], [8.478, 12.85, 10.153], [3.649, 1.082, 10.167], [5.084, 8.156, 10.184], [1.703, 3.398, 10.171], [3.142, 10.462, 10.201], [3.836, 3.185, 10.376], [5.266, 10.25, 10.419], [4.092, 5.285, 10.502], [5.516, 12.352, 10.512], [5.971, 2.874, 10.597], [7.403, 9.959, 10.62], [0.676, 0.529, 10.498], [2.104, 7.611, 10.524], [7.555, 4.109, 13.602], [9.031, 11.336, 13.609], [5.628, 6.577, 11.496], [7.03, 13.668, 11.506], [3.619, 3.017, 12.515], [5.086, 10.055, 12.607], [1.711, 5.337, 12.72], [3.158, 12.419, 12.631], [5.731, 0.625, 12.485], [7.156, 7.676, 12.556], [0.596, 0.352, 12.623], [2.038, 7.456, 12.635], [0.875, 2.43, 12.774], [2.253, 9.559, 12.813], [2.668, 0.126, 12.952], [4.083, 7.18, 12.89], [5.953, 4.877, 12.791], [7.353, 11.97, 12.81], [4.198, 1.423, 13.506], [5.57, 8.38, 13.585], [3.798, 5.091, 12.672], [5.213, 12.166, 12.673], [10.912, 9.96, 15.395], [15.514, 9.021, 15.439], [12.93, 8.118, 15.802], [11.455, 12.832, 15.486], [16.108, 11.839, 15.8], [13.479, 10.913, 15.366], [11.99, 15.65, 15.423], [16.63, 14.69, 15.42], [14.065, 13.653, 15.445], [12.629, 18.507, 15.503], [17.216, 17.554, 15.758], [14.621, 16.609, 15.55], [13.163, 21.302, 15.572], [17.79, 20.45, 15.241], [15.208, 19.462, 15.515], [12.445, 9.683, 18.102], [9.857, 8.715, 18.067], [14.492, 7.759, 18.105], [13.026, 12.491, 18.059], [10.443, 11.542, 18.123], [15.038, 10.586, 18.111], [13.586, 15.298, 18.009], [11.003, 14.371, 18.078], [15.617, 13.442, 18.08], [14.161, 18.128, 18.048], [11.577, 17.184, 18.108], [16.182, 16.244, 18.067], [14.722, 20.96, 18.142], [12.128, 20.024, 18.057], [16.762, 19.099, 18.114], [13.986, 9.329, 20.634], [11.391, 8.385, 20.634], [8.796, 7.442, 20.634], [14.556, 12.158, 20.634], [11.961, 11.215, 20.634], [9.365, 10.272, 20.634], [15.126, 14.988, 20.634], [12.531, 14.045, 20.634], [9.935, 13.102, 20.634], [15.696, 17.818, 20.634], [13.1, 16.875, 20.634], [10.505, 15.932, 20.634], [16.266, 20.648, 20.634], [13.67, 19.705, 20.634], [11.075, 18.762, 20.634], [10.906, 9.957, 23.001], [15.527, 9.014, 23.001], [12.932, 8.071, 23.001], [11.476, 12.787, 23.001], [16.097, 11.844, 23.001], [13.501, 10.901, 23.001], [12.045, 15.617, 23.001], [16.666, 14.674, 23.001], [14.071, 13.731, 23.001], [12.615, 18.447, 23.001], [17.236, 17.504, 23.001], [14.641, 16.56, 23.001], [13.185, 21.277, 23.001], [17.806, 20.334, 23.001], [15.211, 19.39, 23.001]]}, "structure_relaxed_by_DFT": {"cell_angstrom": [[7.217, 0.0, 0.0], [2.849, 14.149, 0.0], [0.0, 0.0, 28.501]], "elements": ["Ta", "Ta", "Ta", "Ta", "Ta", "Ta", "N", "N", "Ta", "Ta", "Ta", "Ta", "Ta", "Ta", "N", "N", "N", "N", "Ta", "Ta", "Ta", "Ta", "Ta", "Ta", "N", "N", "Ta", "Ta", "Ta", "Ta", "Ta", "Ta", "N", "N", "N", "N", "Ta", "Ta", "Ta", "Ta", "Ta", "Ta", "N", "N", "Ta", "Ta", "Ta", "Ta", "Ta", "Ta", "N", "N", "N", "N", "Ta", "Ta", "Ta", "Ta", "Ta", "Ta", "N", "N", "Ta", "Ta", "Ta", "Ta", "Ta", "Ta", "N", "N", "N", "N", "Au", "Au", "Au", "Au", "Au", "Au", "Au", "Au", "Au", "Au", "Au", "Au", "Au", "Au", "Au", "Au", "Au", "Au", "Au", "Au", "Au", "Au", "Au", "Au", "Au", "Au", "Au", "Au", "Au", "Au", "Au", "Au", "Au", "Au", "Au", "Au", "Au", "Au", "Au", "Au", "Au", "Au", "Au", "Au", "Au", "Au", "Au", "Au", "Au", "Au", "Au", "Au", "Au", "Au", "Au", "Au", "Au", "Au", "Au", "Au"], "positions_angstrom": [[5.106, 4.09, 5.674], [6.53, 11.165, 5.674], [3.019, 6.564, 5.656], [4.444, 13.639, 5.656], [6.937, 1.785, 5.663], [8.361, 8.86, 5.663], [1.862, 1.575, 5.519], [3.287, 8.65, 5.519], [2.045, 3.654, 5.948], [3.469, 10.729, 5.948], [3.994, 1.327, 5.938], [5.418, 8.402, 5.938], [7.42, 6.055, 5.875], [8.844, 13.13, 5.875], [7.181, 3.943, 5.5], [8.605, 11.017, 5.5], [3.555, 4.91, 6.831], [4.979, 11.984, 6.831], [1.729, 1.43, 7.822], [3.154, 8.504, 7.822], [7.042, 3.779, 7.852], [8.466, 10.854, 7.852], [5.095, 6.152, 7.803], [6.52, 13.227, 7.803], [7.208, 5.921, 7.96], [8.632, 12.996, 7.96], [5.968, 0.986, 8.215], [7.393, 8.061, 8.215], [2.098, 5.686, 8.199], [3.522, 12.761, 8.199], [4.06, 3.332, 8.212], [5.484, 10.407, 8.212], [3.608, 6.893, 9.187], [5.033, 13.968, 9.187], [7.47, 2.177, 9.187], [8.894, 9.252, 9.187], [7.068, 5.798, 10.14], [8.471, 12.848, 10.136], [3.664, 1.079, 10.174], [5.097, 8.151, 10.192], [1.7, 3.406, 10.163], [3.154, 10.466, 10.187], [3.821, 3.194, 10.402], [5.264, 10.258, 10.45], [4.078, 5.296, 10.504], [5.517, 12.369, 10.524], [5.958, 2.889, 10.575], [7.4, 9.966, 10.594], [0.687, 0.543, 10.516], [2.119, 7.625, 10.538], [7.542, 4.16, 13.578], [9.046, 11.384, 13.566], [5.644, 6.579, 11.486], [7.04, 13.685, 11.498], [3.6, 3.033, 12.539], [5.097, 10.076, 12.642], [1.729, 5.372, 12.772], [3.178, 12.464, 12.628], [5.698, 0.67, 12.498], [7.153, 7.713, 12.553], [0.584, 0.374, 12.632], [2.041, 7.467, 12.651], [0.839, 2.461, 12.785], [2.22, 9.593, 12.806], [2.65, 0.155, 12.938], [4.081, 7.214, 12.868], [5.941, 4.87, 12.728], [7.354, 11.996, 12.798], [4.169, 1.454, 13.516], [5.571, 8.38, 13.574], [3.802, 5.132, 12.634], [5.226, 12.198, 12.635], [10.911, 9.955, 15.388], [15.516, 9.006, 15.39], [12.931, 8.093, 15.731], [11.438, 12.838, 15.442], [16.11, 11.824, 15.723], [13.487, 10.896, 15.294], [11.968, 15.643, 15.434], [16.605, 14.701, 15.413], [14.053, 13.636, 15.434], [12.648, 18.473, 15.446], [17.224, 17.566, 15.705], [14.625, 16.584, 15.528], [13.191, 21.281, 15.545], [17.832, 20.425, 15.377], [15.224, 19.441, 15.459], [12.439, 9.682, 18.016], [9.848, 8.723, 17.984], [14.482, 7.767, 18.038], [13.019, 12.48, 17.989], [10.431, 11.544, 18.048], [15.025, 10.58, 18.025], [13.576, 15.285, 17.952], [10.992, 14.361, 18.018], [15.608, 13.434, 18.011], [14.159, 18.132, 17.99], [11.575, 17.183, 18.045], [16.175, 16.242, 18.023], [14.711, 20.969, 18.071], [12.12, 20.017, 17.989], [16.752, 19.105, 18.046], [14.004, 9.324, 20.495], [11.408, 8.381, 20.495], [8.813, 7.437, 20.495], [14.574, 12.154, 20.495], [11.978, 11.211, 20.495], [9.383, 10.267, 20.495], [15.143, 14.984, 20.495], [12.548, 14.04, 20.495], [9.952, 13.097, 20.495], [15.713, 17.814, 20.495], [13.118, 16.87, 20.495], [10.522, 15.927, 20.495], [16.283, 20.644, 20.495], [13.687, 19.7, 20.495], [11.092, 18.757, 20.495], [10.923, 9.953, 22.862], [15.544, 9.01, 22.862], [12.949, 8.066, 22.862], [11.493, 12.783, 22.862], [16.114, 11.839, 22.862], [13.519, 10.896, 22.862], [12.063, 15.613, 22.862], [16.684, 14.669, 22.862], [14.088, 13.726, 22.862], [12.632, 18.442, 22.862], [17.254, 17.499, 22.862], [14.658, 16.556, 22.862], [13.202, 21.272, 22.862], [17.823, 20.329, 22.862], [15.228, 19.386, 22.862]]}, "run_times": ["search of a film's placings with PET-MAD (132 atoms): 63 s on 16 vCPUs (Intel Xeon).", "r²SCAN+rVV10 relaxation of a slab, 5 runs (60 to 132 atoms): 130 to 522 s each on 16 vCPUs (AMD EPYC, Intel Xeon)."]}